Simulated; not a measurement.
{"formula": "CoMoSeO6", "space_group": "P2_12_12", "property": "Bader charges", "method": {"name": "r²SCAN+U+rVV10 (U = 2.3 eV on Co and 2.7 eV on Mo), with Bader's analysis of the density", "program": "our DFT code", "known_error": "In our tests on over 100 crystals, our DFT code's and VASP's mean charges of an element differed by 0.01 e in the median, and by about 0.3 e at most, in perchlorates, where our DFT code's match a calculation with all the electrons."}, "notes": ["Sites are numbered by element in the order of the structure's list, and are given only where an element's atoms differ by 0.05 e or more.", "A Bader charge is not an oxidation state: in a salt it's usually smaller, and in an alloy it also counts how the atoms share the space.", "Our own script averages the atoms' charges, and gives any maximum of the density on a bond between two like atoms of a non-metal or metalloid to those atoms.", "The remaining notes are on the crystal's structure and ground state.", "In our tests on oxides, the gap in r²SCAN with a U missed measured ones by 0.5 eV on average, and was about as often too wide as too narrow.", "r²SCAN+U+rVV10 can choose the wrong magnetic order, or give one to a crystal that really has none."], "structure": {"cell": {"a": 4.942, "b": 5.094, "c": 8.712}, "sites": [["Co", "2a", 0, 0, 0.0267], ["Mo", "2b", 0, 0.5, 0.6807], ["Se", "2b", 0, 0.5, 0.2333], ["O", "4c", 0.1692, 0.2853, 0.5661], ["O", "4c", 0.2075, 0.6721, 0.1095], ["O", "4c", 0.2469, 0.1921, 0.2047]], "relaxed_in": "r²SCAN+U+rVV10 (U = 2.3 eV on Co and 2.7 eV on Mo)", "starting_structure": "a calculated one from the Open Quantum Materials Database"}, "values": {"mean_charges_e": {"Co": 1.47, "Mo": 2.75, "Se": 2.12, "O": -1.06}, "charges_of_unlike_sites_e": {"O1": -0.87, "O2": -1.17, "O3": -1.12}, "mean_basin_volumes_Å3": {"Co": 9.3, "Mo": 10.1, "Se": 12.1, "O": 13.0}}, "ground_state": {"method": "r²SCAN+U+rVV10", "program": "our DFT code", "energy_above_hull_meV_per_atom": 45, "magnetic_order": "antiferromagnetic"}, "run_times": {"this_property": ["Our DFT code, r²SCAN+U+rVV10 single point with Bader charges (18 atoms, 180 k-points, spin-polarised): 65 s on 16 vCPUs (AMD EPYC)."]}}